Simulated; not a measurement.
{"formula": "Mg2MnB6", "space_group": "Pbam", "property": "magnetic ground state among collinear orders", "method": {"name": "r²SCAN", "program": "dft", "known_error": "On metals of V to Ni other than oxides and halides in our tests, it told rightly whether a magnet has a net moment or is an antiferromagnet in 82 of 96, made strong magnets' net moments 14% too large on average, and gave moments to 13 of 22 that have no magnetic order. Its competing phases and elements may have used any of our builds. Put on one zero, their energies agreed within 0.13 meV per atom in nine of ten, but about one magnetic run in fifty ended in another state."}, "notes": ["The moments are spins alone, and a site's is that within a sphere whose radius is about 0.4 of its atom's shortest bond.", "A label such as B3 counts that element's sites, in the structure's order.", "Plain r²SCAN's moments in the antiferromagnetic metals that we tested were about right where the measured ones are large, but 1 to 2 μB too high where those are about 2 μB or less. Plain r²SCAN also gives moments, small or large, to many metals that have no magnetic order."], "caution": "Some of these results are doubtful; see the notes after them.", "values": {"magnetic_order": "antiferromagnetic", "kind_of_order_is_decided_in_this_method": true, "net_moment_μB_per_formula_unit": 0.0, "site_moments_μB": {"Mn": [2.18, -2.18], "B3": [0.04, -0.04]}, "list_of_orders": [{"order": "the ground state's order (spins opposed in none of the Mn–Mn pairs at 3.29 Å, all at 4.68 Å and all at 4.74 Å)", "energy_meV_per_magnetic_atom": -112}, {"order": "spins opposed in none of the Mn–Mn pairs at 3.29 Å, all at 4.68 Å and none at 4.74 Å", "energy_meV_per_magnetic_atom": -56}, {"order": "spins opposed in none of the Mn–Mn pairs at 3.29 Å, half at 4.68 Å and half at 4.74 Å", "energy_meV_per_magnetic_atom": -56}, {"order": "spins opposed in none of the Mn–Mn pairs at 3.29 Å, none at 4.68 Å and all at 4.74 Å", "energy_meV_per_magnetic_atom": -55}, {"order": "parallel spins", "energy_meV_per_magnetic_atom": 0}, {"order": "spins opposed in all of the Mn–Mn pairs at 3.29 Å, none at 4.68 Å and none at 4.74 Å", "energy_meV_per_magnetic_atom": 82}]}, "structure": {"cell": {"a": 8.849, "b": 11.067, "c": 3.292}, "sites": [["Mg", "4g", 0.0559, 0.1288, 0], ["Mg", "4g", 0.1754, 0.4142, 0], ["Mn", "4g", 0.1421, 0.681, 0], ["B", "4h", 0.0186, 0.2886, 0.5], ["B", "4h", 0.0551, 0.5652, 0.5], ["B", "4h", 0.095, 0.9741, 0.5], ["B", "4h", 0.1306, 0.8186, 0.5], ["B", "4h", 0.2046, 0.2383, 0.5], ["B", "4h", 0.2455, 0.0795, 0.5]], "relaxed_in": "r²SCAN", "starting_structure": "a calculated one from the Open Quantum Materials Database"}, "ground_state": {"method": "r²SCAN", "program": "dft", "energy_above_hull_meV_per_atom": 0}, "notes_on_the_results": {"notes": ["By their coarse meshes of k-points, the list's energies can be several meV off.", "Spins are parallel out to 3.29 Å, and opposed in all of the Mn–Mn pairs at 4.68 Å and in all at 4.73 Å. The spins form alternating (010) layers, 1.5 to 4.0 Å apart.", "This is the lowest state found from 19 collinear starts. The list's distances and energies, per Mn, are from rougher runs with fewer k-points, on the structure relaxed from parallel spins. With the two compared states relaxed and with the full k-points, this state lies 117 meV per Mn below parallel spins. The list leaves out further states, from −53 up."]}}